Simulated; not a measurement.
{"step": "Si• + NH₃ → Si–NH₂ + H", "site": "a dangling bond on Si, backed by three C", "place": "0.8 Å into the 4H-SiC from interface 1, the Si face, (0001), of 4H-SiC under Al₂O₃", "stack": "Al₂O₃ on 4H-SiC(0001)", "series": ["a molecule that passivates one dangling bond and frees an H atom (at H158, a dangling bond on Si, backed by three C) in a stack of Al₂O₃ on 4H-SiC(0001), by the molecule"], "model": "The clean cell has 285 atoms and is 11.1 × 11.1 Å in the plane. It repeats 12 Å of 4H-SiC and 12 Å of amorphous Al₂O₃, with no vacuum. The cell is a periodic stack of 12 Å of 4H-SiC(0001), at its own r²SCAN lattice in the plane, and 12 Å of amorphous Al₂O₃, of about 3.1 g/cm³. The channel's two faces have 13 Si–O, 7 C–Al, 6 C–O, 2 C–H and 2 Si–H bonds. The film has just enough oxygen to close every shell. The learned potentials NEP89 and PET-MAD melted the film and cooled it over about 90 ps, with restraints that kept the faces' chosen bonds, the layers and a small dipole, and kept it from crystallising. It was chosen from several such quenches for a clean gap and a weak field in the channel, in r²SCAN. r²SCAN made and undid 12 defects in it, to let it settle, and relaxed its atoms and its period. A real interface has many local structures, and this is only one model. The disorder of so small a cell leaves a built-in field of about 0.9 V/nm in the film, in HSE06, which shifts its levels with depth.", "method": "Plane-wave PAW DFT in our DFT code, with waves that fade out about a cutoff of 510 eV and end at 561, the one k-point (¼, ¼, ¼) and 0.01 eV of Gaussian smearing. A model of springs sketched routes for this step, with its possible partners and the sides from which they meet. PET-MAD and another learned potential followed those, and proposed 3 routes. The meta-GGA r²SCAN took a single point at each one's top, and relaxed the ends of each, with all atoms free in a fixed lattice. It ran a climbing-image nudged elastic band of five inner images on 2 of them, and the one with about the lowest top is given, with a preference for the named bonds and for low ends. The screened hybrid HSE06 then relaxed that route's ends and band again. The values in the double range-separated hybrid HISS and the long-range corrected hybrid LC-ωPBE are single points on HSE06's structures. The values in r²SCAN+rVV10 and the GGA RPBE are single points on r²SCAN's structures. The periodic images of each stage's fitted dipole are removed by this study's own model of layered dielectrics. Every functional's start, top and end were solved with a search for lower electronic states. This is one step at one site of one model, and another mechanism can be lower. The energies have no vibrations, tunnelling or temperature.", "known_errors": "Against 10 measured activation energies of H₂'s reaction with dangling bonds and of the H's loss, with zero-point terms, HSE06 was 0.35 eV off on average (16% of their size). That missed our marks, but beat predicting no change between like cases. The others' mean misses were: HISS 0.36 eV (17%), r²SCAN 0.39 eV (18%). At the Si and Ge of a channel, its barriers counted from H₂ in the gas were on average 0.33 eV too low (21%), and its energies to free an H atom 0.48 eV too high (18%). Some of the measured barriers count from H₂ dissolved in the oxide, which could move that first error by 0.1 eV (6%) either way. Those are all in Si, SiGe, SiC or SiO₂, and no other material's, passivant's or step's energy was checked. In 162 cases drawn at random, a wider search from another seed found a top over 0.1 eV lower in r²SCAN for 11, by up to 1.05 eV (65% of its barrier). In 124 cases, VASP's r²SCAN barrier on the same structures differed by 0.01 eV on average (0.9%). A site alone was relaxed once from the clean stack's structure, with no search for lower forms. ", "notes": ["In HSE06 and r²SCAN the program warned that an end may lie above its minimum, which would make the barrier from it too low.", "In HSE06 the path from the end has to climb at least 2.85 eV out of a well past the top, which is more than its barrier. So no rate is given that way.", "In HSE06 the path passes a well of at least 2.85 eV, so it is more than one step, and only one of its tops was climbed.", "In HSE06 the path dips at least 2.34 eV under its start on that side of the top, so the barrier from that dip is higher.", "In r²SCAN the path from the end has to climb at least 2.93 eV out of a well past the top, which is more than its barrier. So no rate is given that way.", "In r²SCAN the path passes a well of at least 2.93 eV, so it is more than one step, and only one of its tops was climbed.", "In r²SCAN the path dips at least 2.50 eV under its start on that side of the top, so the barrier from that dip is higher.", "The two paths differ in whether O226–Al268 changes, so some of the functionals' spread may come from that."], "conventions": "The reaction energy is the end's less the start's. Each is this route's own local minimum, with the reactants or the products side by side, and their lowest form can lie well under it. Atoms keep their numbers in the clean stack, but for added ones and the site's own H, which follow those, and z runs across the layers. Each near atom is given in one periodic image, so a bond may cross the cell's edge. An IAO charge is an atom's charge in our DFT code's intrinsic atomic orbitals.", "bonds_in_HSE06": {"broken": ["Al175–N286", "N286–H289"], "formed": ["Si143–N286", "O155–Al217", "O159–Al221", "O164–Al175", "Al274–N286"]}, "barrier_eV": {"HSE06": 0.73, "HISS": 1.0, "LC-ωPBE": 0.87, "r²SCAN": 0.61, "r²SCAN+rVV10": 0.56, "RPBE": 0.36}, "reverse_barrier_eV": {"HSE06": 1.16, "HISS": 1.39, "LC-ωPBE": 1.45, "r²SCAN": 1.18, "r²SCAN+rVV10": 1.18, "RPBE": 0.97}, "reaction_energy_eV": {"HSE06": -0.44, "HISS": -0.39, "LC-ωPBE": -0.58, "r²SCAN": -0.57, "r²SCAN+rVV10": -0.62, "RPBE": -0.61}, "eV over the neutral dangling bond alone and NH₃ in the gas": {"start": {"HSE06": 0.4, "HISS": 0.2, "LC-ωPBE": 0.33, "r²SCAN": 0.21, "r²SCAN+rVV10": -0.08, "RPBE": 1.25}, "top": {"HSE06": 1.12, "HISS": 1.2, "LC-ωPBE": 1.19, "r²SCAN": 0.81, "r²SCAN+rVV10": 0.48, "RPBE": 1.61}, "end": {"HSE06": -0.04, "HISS": -0.19, "LC-ωPBE": -0.26, "r²SCAN": -0.37, "r²SCAN+rVV10": -0.7, "RPBE": 0.64}}, "agreement_of_the_functionals": {"spread_of_the_barrier": "0.64 eV, or 88% of HSE06's barrier", "all_give_the_reaction_energy_one_sign": true}, "paths": {"HSE06": {"distance_along_it_angstrom": [0.0, 2.53, 4.96, 7.04, 9.35, 11.65, 14.3], "uncorrected_energy_eV": [0.0, 0.51, -2.13, -2.32, -2.34, 0.73, -0.44], "lengths_angstrom": {"Si143–N286": [3.43, 2.53, 1.87, 1.88, 1.87, 1.89, 1.79], "O155–Al217": [2.5, 2.1, 2.13, 2.17, 2.12, 2.11, 2.12], "O159–Al221": [2.67, 2.25, 2.27, 2.35, 2.13, 2.11, 2.25], "O164–Al175": [2.55, 1.89, 1.91, 1.93, 1.9, 1.91, 1.92], "Al175–N286": [2.02, 3.09, 3.47, 3.32, 3.46, 3.51, 3.89], "Al274–N286": [3.57, 3.07, 3.01, 3.14, 3.03, 2.81, 2.14], "N286–H289": [1.01, 1.01, 1.06, 1.03, 1.03, 1.37, 2.82]}}, "r²SCAN": {"distance_along_it_angstrom": [0.0, 2.48, 4.88, 6.98, 9.1, 11.32, 13.84], "uncorrected_energy_eV": [0.0, 0.43, -2.28, -2.5, -2.31, 0.6, -0.57], "lengths_angstrom": {"Si143–N286": [3.42, 2.52, 1.87, 1.88, 1.87, 1.91, 1.8], "O155–Al217": [2.49, 2.1, 2.13, 2.16, 2.12, 2.12, 2.11], "O159–Al221": [2.56, 2.22, 2.24, 2.28, 2.18, 2.13, 2.23], "O164–Al175": [2.53, 1.89, 1.91, 1.92, 1.9, 1.91, 1.92], "Al175–N286": [2.03, 3.11, 3.47, 3.36, 3.48, 3.5, 3.91], "O226–Al268": [2.81, 2.47, 2.36, 2.46, 2.14, 1.94, 2.25], "Al274–N286": [3.55, 3.06, 3.0, 3.09, 3.0, 2.81, 2.14], "N286–H289": [1.02, 1.01, 1.06, 1.03, 1.03, 1.36, 2.81]}}}, "hydrogen's_vibrations_in_r²SCAN": {"moving_atoms_with_all_others_held": ["H289"], "harmonic_modes_per_cm": {"start": [1020, 1274, 3350], "top": ["1048i", 876, 1088], "end": [247, 364, 474]}, "zero_point_energy_to_add_eV": {"barrier": {"H": -0.228, "D": -0.161}, "reverse_barrier": {"H": 0.055, "D": 0.039}, "reaction_energy": {"H": -0.283, "D": -0.2}}}, "electrons_in_HSE06": {"gap of 4H-SiC, eV": 3.13, "start": {"iao_charges": {"N286": -0.72, "H287": 0.32, "H288": 0.31, "H289": 0.3, "Si143": 0.77}, "hirshfeld_spins": {"Si143": 0.53}, "localised orbitals over the valence edge of 4H-SiC": [{"eV": 0.87, "spin": "up", "filling": 1.0, "largest_shares": {"Si143": 0.43, "C126": 0.07, "C127": 0.07, "C131": 0.07}}, {"eV": 3.2, "spin": "down", "filling": 0.0, "largest_shares": {"Si143": 0.35}}]}, "top": {"iao_charges": {"N286": -0.77, "H287": 0.32, "H288": 0.32, "H289": 0.12, "Si143": 1.14}, "hirshfeld_spins": {"H289": 0.27, "Al179": 0.17, "N286": 0.12, "O257": 0.07}, "localised orbitals over the valence edge of 4H-SiC": [{"eV": 2.13, "spin": "up", "filling": 1.0, "largest_shares": {"H289": 0.37, "N286": 0.12, "Al179": 0.11, "O257": 0.06}}]}, "end": {"iao_charges": {"N286": -0.82, "H287": 0.32, "H288": 0.31, "H289": 0.04, "Si143": 1.19}, "hirshfeld_spins": {"H289": 0.67}}}, "ends_in_HSE06": {"start": [{"atom": "N286", "bonds_angstrom": {"H289": 1.014, "H288": 1.015, "H287": 1.015, "Al175": 2.023}, "bond_angles_degrees": [106.9, 107.5, 107.6, 108.1, 110.0, 116.3]}, {"atom": "H287", "bonds_angstrom": {"N286": 1.015}}, {"atom": "H288", "bonds_angstrom": {"N286": 1.015}}, {"atom": "H289", "bonds_angstrom": {"N286": 1.014}}, {"atom": "Si143", "bonds_angstrom": {"C131": 1.867, "C127": 1.877, "C126": 1.887}, "bond_angles_degrees": [111.3, 111.4, 111.6]}], "end": [{"atom": "N286", "bonds_angstrom": {"H287": 1.019, "H288": 1.021, "Si143": 1.792, "Al274": 2.141}, "bond_angles_degrees": [102.9, 103.8, 104.5, 108.6, 108.8, 126.2]}, {"atom": "H287", "bonds_angstrom": {"N286": 1.019}}, {"atom": "H288", "bonds_angstrom": {"N286": 1.021}}, {"atom": "H289", "bonds_angstrom": {}}, {"atom": "Si143", "bonds_angstrom": {"N286": 1.792, "C127": 1.871, "C126": 1.872, "C131": 1.874}, "bond_angles_degrees": [104.9, 105.7, 110.0, 110.6, 111.4, 114.0]}]}, "near_atoms_in_HSE06_angstrom": {"start": {"H289": [0.57, 1.23, 0.86], "N286": [0.84, 1.08, -0.1], "H287": [0.26, 1.67, -0.69], "H288": [0.62, 0.12, -0.33], "O257": [-0.83, -1.67, 0.53], "O199": [-2.02, 0.96, 0.55], "Al274": [-2.26, -0.69, -0.24], "O215": [3.02, 0.68, 1.19], "Si143": [-0.01, 0.28, -3.32], "Al185": [-2.01, 1.07, 2.31], "O196": [-0.27, 1.92, 2.59], "O153": [-1.99, -1.98, -1.58], "O157": [0.84, -2.78, -1.62], "O154": [-2.97, 0.9, -1.59], "O162": [2.18, 2.52, -1.74], "O161": [3.01, -0.16, -1.56], "Al175": [2.8, 1.38, -0.54], "Al221": [-2.97, 2.4, -0.47], "O159": [-0.79, 3.4, -1.64], "C126": [-0.45, -1.47, -3.88], "Al281": [-1.02, 3.54, 1.81], "C131": [1.69, 0.78, -3.92], "C127": [-1.32, 1.52, -3.86], "Si146": [2.98, -0.38, -3.18], "O211": [0.34, 4.42, 0.91], "Si144": [-0.84, 3.25, -3.27], "O164": [5.02, 1.97, -1.62], "O155": [-3.78, 3.73, -1.58], "Si111": [-0.44, -1.46, -5.78], "Si116": [1.69, 0.76, -5.79], "Si112": [-1.31, 1.5, -5.76], "C98": [-0.03, 0.27, -6.41], "Al217": [5.12, 3.32, -0.46]}, "top, those over 0.1 Å from the start": {"H289": [0.0, 0.0, 0.0], "N286": [0.21, 0.13, -1.35], "H287": [0.94, -0.58, -1.28], "H288": [0.71, 1.02, -1.21], "O257": [-1.09, -1.87, 0.58], "O199": [-1.99, 1.1, 0.53], "O215": [2.84, 0.85, 1.03], "Si143": [-0.02, 0.19, -3.22], "Al185": [-1.96, 1.18, 2.28], "O196": [-0.29, 2.02, 2.65], "O153": [-2.15, -2.06, -1.56], "O157": [0.93, -2.86, -1.58], "O162": [2.14, 2.25, -1.6], "O161": [3.24, -0.31, -1.55], "Al175": [3.39, 1.45, -0.63], "Al221": [-2.75, 2.52, -0.54], "O159": [-1.06, 3.27, -1.56], "C126": [-0.46, -1.54, -3.81], "Al281": [-0.95, 3.62, 1.87], "C131": [1.68, 0.68, -3.85], "C127": [-1.32, 1.42, -3.8], "Si146": [3.02, -0.48, -3.19], "O211": [0.43, 4.34, 0.94], "Si144": [-0.92, 3.17, -3.2], "O155": [-3.91, 3.7, -1.62], "Al217": [5.38, 3.49, -0.53]}, "end, those over 0.1 Å from the start": {"H289": [0.73, 1.99, 0.39], "N286": [-0.24, 0.13, -1.49], "H287": [0.49, -0.48, -1.11], "H288": [-0.03, 1.05, -1.1], "O199": [-1.89, 1.14, 0.53], "Al274": [-1.98, -0.5, -0.41], "O215": [2.9, 0.8, 1.03], "Si143": [-0.07, 0.2, -3.27], "Al185": [-1.95, 1.16, 2.29], "O196": [-0.27, 2.0, 2.67], "O162": [2.11, 2.3, -1.61], "O161": [3.14, -0.25, -1.55], "Al175": [3.33, 1.44, -0.66], "Al221": [-2.82, 2.49, -0.51], "O159": [-1.0, 3.27, -1.6], "C131": [1.64, 0.7, -3.86], "Si144": [-0.92, 3.17, -3.25], "O164": [4.95, 1.89, -1.6], "O155": [-3.91, 3.67, -1.61], "Al217": [5.39, 3.43, -0.52]}}, "other_routes_in_r²SCAN": ["Its top lies 0.12 eV under the given one's, and in it Si143–N286 doesn't change as named."], "run_times": ["r²SCAN relaxation in our DFT code (285 atoms): 49 s on 16 vCPUs (AMD EPYC).", "r²SCAN single point with a search for lower states in our DFT code, 5 runs (284 to 288 atoms): 80 to 243 s each on 16 vCPUs (AMD EPYC, Intel Xeon).", "sketches of the reaction's routes from a model of springs: 5 s on 2 vCPUs (AMD EPYC).", "searches for saddles and their ends with a learned potential, and not DFT (288 atoms): 53 s on one shared H100.", "r²SCAN single point in our DFT code, 3 runs (288 atoms): 75 to 162 s each on 16 vCPUs (AMD EPYC, AMD EPYC 9755, Intel Xeon).", "r²SCAN relaxation of a reaction's end in our DFT code, 8 runs (284 to 288 atoms): 124 to 901 s each on 16 vCPUs (AMD EPYC, AMD EPYC 9755, Intel Xeon).", "search of the reaction's routes with the learned potential PET-MAD (288 atoms): 1,596 s on 16 vCPUs (AMD EPYC).", "r²SCAN relaxation of a reaction's end in our DFT code (288 atoms): 18 s on one H100.", "r²SCAN elastic band in our DFT code, 2 runs (288 atoms): 5,520 to 8,949 s each on 16 vCPUs (Intel Xeon).", "HSE06 relaxation in our DFT code (285 atoms): 221 s on 16 vCPUs (AMD EPYC).", "HSE06 single point with a search for lower states in our DFT code, 2 runs (284 to 285 atoms): 29 to 33 s each on one H200.", "HSE06 relaxation of a reaction's end in our DFT code, 2 runs (288 atoms): 23 to 24 s each on one H100.", "HSE06 elastic band in our DFT code (288 atoms): 524 s on one H100.", "HSE06 single point with a search for lower states in our DFT code, 3 runs (288 atoms): 33 to 37 s each on one H100.", "HSE06 relaxation of a reaction's end in our DFT code (284 atoms): 20 s on one H200.", "HISS single point with a search for lower states in our DFT code, 4 runs (284 to 288 atoms): 44 to 48 s each on one H100.", "HISS single point with a search for lower states in our DFT code (285 atoms): 75 s on one H200.", "RPBE single point with a search for lower states in our DFT code, 5 runs (284 to 288 atoms): 59 to 333 s each on 16 vCPUs (AMD EPYC, Intel Xeon).", "r²SCAN+rVV10 single point with a search for lower states in our DFT code, 5 runs (284 to 288 atoms): 79 to 425 s each on 16 vCPUs (AMD EPYC, Intel Xeon).", "LC-ωPBE single point with a search for lower states in our DFT code, 3 runs (288 atoms): 60 to 70 s each on one H100.", "LC-ωPBE single point with a search for lower states in our DFT code, 2 runs (284 to 285 atoms): 56 to 71 s each on one H200.", "r²SCAN displacements of hydrogen in our DFT code, 3 runs (288 atoms): 338 to 706 s each on 16 vCPUs (Intel Xeon)."]}